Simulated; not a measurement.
{"material": "perovskite LaScO₃, stress-free", "wanted": "its permittivity, soft modes and gap, as a capacitor's dielectric", "series": ["perovskite LaMO₃, stress-free: M changes", "perovskite AScO₃, stress-free: A changes"], "method": "Plane-wave PAW DFT in VASP 6.6.1 (a patched build, r10), at 0 K and without spin, in a neutral periodic cell, La₄Sc₄O₁₂. It has a cutoff of 600 eV, mostly the GW potentials, a correction for Pulay stress, and 16 k-points, moved a quarter of a step off Γ. The learned potential PET-MAD searched for distortions from 34 shaken starts, and PBEsol relaxed its lowest minimum. Each functional relaxed the atoms and the lattice itself, and went on downhill wherever a vibration at Γ was unstable, alone or with a strain, whose stiffness was taken from the learned potential. So only distortions with this cell's period were tried. Force constants are by central differences: along all 57 directions in PBEsol, and along the soft and polar ones (9 in r²SCAN+rVV10 and 9 in the LDA) in the others, with PBEsol's between the rest. Optical permittivities and Born charges are by perturbation theory, which VASP doesn't have for meta-GGAs. So each permittivity that is labelled r²SCAN+rVV10 has that functional's structure and forces, but PBEsol's optical part and Born charges on that structure. For fields of 1 MV/cm, the atoms are relaxed at fixed strain under the field's forces on their zero-field Born charges, with the symmetry that the field leaves. Gaps are on a finer mesh through Γ. A hybrid's is for the r²SCAN+rVV10 structure, as PBEsol's gap there plus the hybrid's change from it on a coarse mesh. The dielectric-dependent hybrid is PBE0 with its share of exact exchange set to 1 over PBEsol's mean optical permittivity there.", "definitions": "Permittivities are relative and at fixed strain, for one domain with classical ions at 0 K, and have no part from moving walls, hopping defects or carriers. a, b and c are the conventional axes of the ideal perovskite structure, as this cell deforms them. Where it shears them, values along a, b and c are along the three perpendicular directions that lie nearest to them. A mean is a third of the trace. A numerical range is for every force constant being 0.1 eV/Å² stiffer or softer, and a permittivity is given as over a value where a direction that carries a dipole is too flat to resolve. The permittivity between two fields is the change in electric displacement over the change in field, each applied to the relaxed cell. An axis's soft mode is the lowest transverse vibration that gives at least a tenth of the ions' permittivity along it, or else the one that gives most. Where several give about a tenth, a slight change in the forces can change which that is. A negative frequency is an imaginary one. A polar distortion is one that allows a polarisation which the ions on their ideal sites wouldn't, and may be only a dopant's off-centring. Shifts are from the nearest ideal sites, less the anions' mean shift. Their polarisation has no part from the electrons, and includes that of the atoms that move around a dopant or vacancy, which isn't ferroelectricity. Space groups hold within 0.012 Å, and coordinations are Hoppe's effective ones. A cell's framework is the bonds of the cations on Sc's sites, up to 1.3 times each one's mean length. The cell counts as its phase while it keeps most of the ideal framework's bonds, gains few others, and keeps roughly its shape, so it may be tilted, distorted, or rebuilt around a dopant.", "known_errors": ["Against measurements, where the first method is judged by marks that were set beforehand. In these checks alone, a cell with any polar distortion counts as having a 1/ε of 0, since none of the measured crystals is ferroelectric.", "1/ε of zirconates, hafnates, scandates and like perovskites at room temperature, in r²SCAN+rVV10, PBEsol and the LDA: 22 values are off by a mean 10%, 13% and 11%, or with signs −2.5%, −8% and −2.3% (mark 20%). That passes.", "1/ε between undoped oxides or their axes, in r²SCAN+rVV10, PBEsol and the LDA: 20 changes are off by 23%, 24% and 26% of their mean size (mark 50%); the sign is right in 20, 20 and 20 of 20 (mark 80%). That passes. Scored again afterwards, with each polar cell's own permittivity: 20 changes are off by 24%, 26% and 26% of their mean size; the sign is right in 20, 19 and 20 of 20.", "The permittivity in a field has no check against measurements for such oxides.", "Undoped oxides' soft modes at room temperature, in r²SCAN+rVV10, PBEsol and the LDA: 11 values are off by a mean 17%, 27% and 15%, or with signs −14%, −27% and −9% (mark 15%). That misses.", "Undoped oxides' lattice constants at room temperature, in r²SCAN+rVV10, PBEsol and the LDA: 12 values are off by a mean 0.2%, 0.3% and 1.2%, or with signs −0.2%, −0.3% and −1.2% (mark 0.5%). That passes.", "Undoped oxides' optical permittivity, which for the first method is PBEsol's on its structure, in r²SCAN+rVV10, PBEsol and the LDA: 7 values are off by a mean 15%, 16% and 15%, or with signs 15%, 16% and 15% (mark 10%). That misses.", "Undoped oxides' gaps, mostly optical ones, in HSE06, the dielectric-dependent hybrid, r²SCAN+rVV10, PBEsol and the LDA: 18 values are off by a mean 8%, 6%, 29%, 42% and 40%, or with signs −2.6%, 3.0%, −29%, −42% and −40% (mark 10%); 11 changes are off by 38%, 20%, 38%, 48% and 43% of their mean size (mark 50%); the sign is right in 10, 11, 10, 9 and 10 of 11 (mark 80%). That passes.", "A ferroelectric cell's permittivity is that of one frozen domain. So a dopant or strain that makes it more polar can lower it here, and yet raise it at room temperature, by bringing the Curie point nearer. No such permittivity has a check against measurements.", "A finer k-mesh moved a soft mode's force constant by up to 0.1 eV/Å² in rutile, anatase and SrTiO₃, which is about 3% of a permittivity of 100, and 30% of one of 1,000. Equivalent axes can differ by as much. Four cases were repeated whole on finer meshes, which moved their gaps by under 1%.", "In the first 63 repeats in Quantum ESPRESSO, with other potentials, PBEsol's 1/ε differed by a median 3%. Soft crystals differed more: KTaO₃'s permittivity was about 330 here and 2,500 there, and BaO's 109 and 75.", "The learned potential slightly favours polar forms. Of the first 135 cells that were searched again from another seed, two ended lower, by 1 and 4 meV per formula unit. "], "static_permittivity_along_a_b_c": {"r²SCAN+rVV10": [29.7, 29.7, 29.8], "PBEsol": [31.0, 31.0, 32.5], "LDA": [29.3, 29.3, 30.6]}, "mean_static_permittivity": {"r²SCAN+rVV10": 29.7, "PBEsol": 31.5, "LDA": 29.7}, "principal_static_permittivities": {"r²SCAN+rVV10": [28.8, 29.8, 30.6], "PBEsol": [29.6, 32.4, 32.5], "LDA": [28.1, 30.5, 30.6]}, "optical_permittivity_along_a_b_c": {"PBEsol on the r²SCAN+rVV10 structure": [5.13, 5.13, 4.99], "PBEsol": [5.13, 5.13, 4.97], "LDA": [5.15, 5.15, 5.0]}, "along c (the most polarisable axis in PBEsol)": {"static_permittivity's_numerical_range": {"r²SCAN+rVV10": [29.1, 30.5], "PBEsol": [31.6, 33.4], "LDA": [29.9, 31.3]}, "permittivity_between_fields_of_±1_MV_per_cm": {"r²SCAN+rVV10": 29.7, "PBEsol": 32.3, "LDA": 30.4}, "polarisation_gained_in_each_field_uC_per_cm2": {"r²SCAN+rVV10": [2.54, 2.54], "PBEsol": [2.77, 2.77], "LDA": [2.6, 2.6]}, "energy_stored_in_each_field_J_per_cm3": {"r²SCAN+rVV10": [1.27, 1.27], "PBEsol": [1.38, 1.38], "LDA": [1.3, 1.3]}}, "soft_mode_along_a_b_c_per_cm": {"r²SCAN+rVV10": [162, 162, 142], "PBEsol": [156, 156, 134], "LDA": [162, 162, 142]}, "its_share_of_the_ions'_permittivity": {"r²SCAN+rVV10": [0.29, 0.29, 0.59], "PBEsol": [0.29, 0.29, 0.6], "LDA": [0.29, 0.29, 0.6]}, "the_cell's_lowest_and_highest_optical_vibration_per_cm": {"PBEsol": [90, 660]}, "gap_eV": {"r²SCAN+rVV10": 4.51, "PBEsol": 3.93, "LDA": 3.89, "HSE06": 5.87, "dielectric-dependent hybrid": 6.06}, "dielectric-dependent_hybrid's_share_of_exact_exchange": 0.197, "space_group": {"r²SCAN+rVV10": "Pnma", "PBEsol": "Pnma", "LDA": "Pnma"}, "a_b_c_A": {"r²SCAN+rVV10": [4.045, 4.045, 4.036], "PBEsol": [4.031, 4.031, 4.019], "LDA": [3.999, 3.999, 3.982]}, "angles_deg": {"r²SCAN+rVV10": [90.0, 90.0, 91.1], "PBEsol": [90.0, 90.0, 91.3], "LDA": [90.0, 90.0, 91.2]}, "volume_per_formula_unit_A3": {"r²SCAN+rVV10": 66.01, "PBEsol": 65.31, "LDA": 63.66}, "mean_polar_shift_of_Sc_along_a_b_c_A": {"r²SCAN+rVV10": [0.0, 0.0, 0.0], "PBEsol": [0.0, 0.0, 0.0], "LDA": [0.0, 0.0, 0.0]}, "mean_angle_at_the_anions_that_join_octahedra_deg": {"r²SCAN+rVV10": 148.7, "PBEsol": 148.0, "LDA": 148.4}, "what_explains_them_in_r²SCAN+rVV10": {"by_element": {"La": {"mean_bond_A": 2.518, "shortest_bond_A": 2.38, "coordination": 6.6, "largest_shift_A": 0.26, "mean_PBEsol_born_charge_along_a_b_c_e": [4.34, 4.34, 3.97]}, "Sc": {"mean_bond_A": 2.098, "shortest_bond_A": 2.091, "coordination": 6.0, "largest_shift_A": 0.0, "mean_PBEsol_born_charge_along_a_b_c_e": [4.05, 4.05, 4.04]}, "O": {"largest_shift_A": 0.58, "mean_PBEsol_born_charge_along_a_b_c_e": [-2.8, -2.8, -2.67]}}, "framework's_bonds": {"ideal": 24, "lost": 0, "new": 0}, "valence_edge": {"over_the_mean_potential_at_the_oxygen_cores_eV": 121.54, "elements'_shares": {"O": 0.95}}, "conduction_edge": {"over_the_mean_potential_at_the_oxygen_cores_eV": 126.04, "elements'_shares": {"Sc": 0.58, "La": 0.38}}}, "second_code": {"method": "PBEsol in Quantum ESPRESSO 7.5, with PseudoDojo's norm-conserving potentials at 100 Ry, on VASP's PBEsol structure and k-points. It has its own optical permittivity, Born charges and forces, with the ions free only along VASP's responses to fields. A negative inverse means that this structure is unstable there.", "1000_over_each_principal_static_permittivity": {"VASP": [30.8, 30.9, 33.8], "Quantum ESPRESSO": [30.6, 30.6, 33.6]}, "mean_optical_permittivity": {"VASP": 5.08, "Quantum ESPRESSO": 5.05}, "its_pressure_less_VASP's_GPa": -0.4}, "wholly_in_r²SCAN+rVV10": {"method": "The same structure and force constants, with r²SCAN+rVV10's own optical permittivity and Born charges, from finite fields on a k-mesh of their own. In tests in PBEsol, such meshes made the optical permittivity 2 to 3% too low.", "static_permittivity_along_a_b_c": [28.8, 28.8, 28.8], "optical_permittivity_along_a_b_c": [4.68, 4.68, 4.54]}, "r²SCAN+rVV10_structure": {"cell_A": [[4.006, 4.006, 0.0], [4.083, -4.083, 0.0], [0.0, 0.0, -8.071]], "fractional_positions": {"La": "0.9895 0.9567 0.5000; 0.0105 0.0433 0.0000; 0.5105 0.4567 0.5000; 0.4895 0.5433 0.0000", "Sc": "0.0000 0.5000 0.7500; 0.0000 0.5000 0.2500; 0.5000 0.0000 0.7500; 0.5000 0.0000 0.2500", "O": "0.0974 0.5312 0.5000; 0.9026 0.4688 0.0000; 0.2958 0.2958 0.8017; 0.4026 0.0312 0.5000; 0.2958 0.2958 0.1983; 0.5974 0.9688 0.0000; 0.2042 0.7958 0.8017; 0.2042 0.7958 0.1983; 0.7958 0.2042 0.6983; 0.7042 0.7042 0.6983; 0.7958 0.2042 0.3017; 0.7042 0.7042 0.3017"}}, "run_times": ["a search with the learned potential PET-MAD, 3 runs (10 to 20 atoms): 32 to 82 s each on 16 vCPUs (AMD EPYC).", "PBEsol permittivity and Born charges by perturbation theory in Quantum ESPRESSO (20 atoms): 1,507 s on 16 vCPUs (AMD EPYC).", "PBEsol forces on displaced atoms in Quantum ESPRESSO, 3 runs (20 atoms): 403 to 426 s each on 16 vCPUs (AMD EPYC)."]}